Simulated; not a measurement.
{"formula": "BaLa2Cr2TiO9", "space_group": "Cmmm", "property": "surface energy and band edges", "of": {"face": "(1 1 1)", "terminations": ["O (out of LaCrO), with half a plane of O at 0.54 Å, BaTi (out of BaTiO) at 1.02 Å and 2 O at 1.53 Å beneath it as cut", "O (out of BaTiO), with half a plane of O at 0.55 Å, LaCr (out of LaCrO) at 1.04 Å and 2 O at 1.57 Å beneath it as cut"]}, "method": {"name": "r²SCAN+U (U = 1 eV on Cr and 1.4 eV on Ti) on a slab, with HSE06 for the band edges that are marked so", "program": "dft", "known_error": "Magnets with a gap are untested, and on ten faces of other crystals ionisation energies were on average 0.8 eV too low in r²SCAN and 0.4 eV off in HSE06, and up to 1.7 and 1.1 too low. No slab in those tests had a U."}, "notes": ["The slab was started in the crystal's magnetic order, and no other was tried at the face.", "The band edges are the crystal's own, and leave out the face's states in the gap, which either side may hold.", "The moments are sizes, for each element's outermost atoms, however deep those lie. Each is within a sphere whose radius is about 0.4 of its atom's shortest bond, so a change in that bond at the face changes the value by that alone.", "The cut isn't flat, but goes round some atoms.", "The cut breaks 17.4 La–O (2.74 to 2.79 Å), 10.5 Ba–O (2.79 to 2.88 Å), 8.7 Cr–O (1.95 to 1.98 Å) and 1.7 Ti–O (1.96 Å) bonds per nm², for the two new faces together.", "The slab's two sides differ, so its energy and stress are their means, and any pair of numbers is in the order of the terminations.", "With a U, the d or f electrons at a face may have several states, and no other was sought.", "The slab is bare and stoichiometric. A learned potential (PET-OMat) chose its cut and starting positions, from which r²SCAN+U relaxed it, with its middle held. A reconstruction may have been missed.", "The remaining notes are on the crystal's structure and ground state.", "In our tests on oxides, the gap in r²SCAN with a U missed measured ones by 0.5 eV on average, and was about as often too wide as too narrow.", "r²SCAN+U can choose the wrong magnetic order, or give one to a crystal that really has none."], "caution": "Some of these results are doubtful; see the notes after them.", "values": {"mean_surface_energy_J_per_m2": null, "ionisation_energy_eV": [4.53, 5.21], "electron_affinity_eV": [2.2, 2.89], "ionisation_energy_hse06_eV": [5.39, 6.1], "electron_affinity_hse06_eV": [1.91, 2.61], "filled_surface_states_above_valence_top_eV": 0.45, "empty_surface_states_below_conduction_bottom_eV": 0.59, "mean_tensile_surface_stress_averaged_over_directions_N_per_m": 0.1, "outer_atoms_move_out_from_slab_middle_A": [{"O": -0.47}, {"O": -0.19}], "moment_within_spheres_of_topmost_atoms_μB": [{"Cr": 2.19}, {"Cr": 2.12}], "their_moment_within_spheres_in_the_crystal_μB": [{"Cr": 2.34}, {"Cr": 2.34}]}, "structure": {"cell": {"a": 5.571, "b": 16.546, "c": 3.916}, "sites": [["Ba", "2a", 0, 0, 0], ["La", "4i", 0, 0.329, 0], ["Cr", "4j", 0, 0.1672, 0.5], ["Ti", "2c", 0.5, 0, 0.5], ["O", "2b", 0.5, 0, 0], ["O", "4f", 0.25, 0.25, 0.5], ["O", "4i", 0, 0.1738, 0], ["O", "8q", 0.2375, 0.4135, 0.5]], "relaxed_in": "r²SCAN+U (U = 1 eV on Cr and 1.4 eV on Ti)", "starting_structure": "a calculated one from the Materials Project", "slab": {"atoms": 180, "thickness_A": 18.9, "surface_cell": {"a": 8.73, "b": 13.62, "gamma": 105.1}}}, "ground_state": {"method": "r²SCAN+U", "program": "dft", "energy_above_hull_meV_per_atom": 19, "magnetic_order": "antiferromagnetic"}, "notes_on_the_results": {"notes": ["Relaxed in a learned potential, the crystal would itself distort in this face's cell. That may have lowered the surface energy by up to 0.18 J/m², so it isn't given as a value. The slab's free planes may have distorted too, so its other values are less sure.", "Relaxing moves O atoms by up to 1.8 Å, so the values are of a face that has rearranged, and may no longer end as it was cut.", "The surface stress isn't converged with thickness: a thinner slab gives 0.6 N/m."]}, "run_times": {"this_property": ["The learned potential PET-OMat, first guess at the structure, which DFT may not use (30 atoms): 11 s on 4 vCPUs (AMD EPYC).", "The learned potential PET-OMat, screening and relaxations of candidate slabs, 8 runs: from 11 s (at most 96 atoms) to 8.4 min (at most 200 atoms, 7 faces) on 16 vCPUs, summing to 25 min.", "r²SCAN+U single point, 26 runs (spin-polarised): from 13 s (30 atoms, 42 k-points) to 27 min (90 atoms, 100 k-points, cell with vacuum) on 16 vCPUs, summing to 2.1 h.", "r²SCAN+U single point, 5 runs (spin-polarised, cell with vacuum): from 21 min (150 atoms, 30 k-points) to 50 min (180 atoms, 28 k-points) on 32 vCPUs (AMD EPYC), summing to 2.7 h.", "r²SCAN+U relaxation in a fixed cell, 6 runs (spin-polarised, cell with vacuum): from 98 s (60 atoms, 6 k-points, 8 steps) to 12 min (180 atoms, 4 k-points, 8 steps) on 16 vCPUs (AMD EPYC), summing to 25 min.", "r²SCAN+U single point with band energies, 4 runs (spin-polarised): from 15 s (30 atoms, 36 k-points, bands at 1 k-point) to 19 min (180 atoms, 6 k-points, bands at 17 k-points, cell with vacuum) on 16 vCPUs (AMD EPYC), summing to 27 min.", "HSE06 single point with band energies (30 atoms, 36 k-points, bands at 1 k-point, spin-polarised): 91 s on 16 vCPUs (AMD EPYC).", "HSE06 single point, 3 runs (spin-polarised, cell with vacuum): from 2.7 min (60 atoms, 4 k-points) to 6.1 min (120 atoms, 2 k-points) on 16 vCPUs (AMD EPYC), summing to 12 min.", "Together these used 144 vCPU-hours.", "These runs were for 8 cuts of its faces together."]}}